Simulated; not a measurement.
{"formula": "CaGa4", "space_group": "I4/mmm", "property": "Seebeck coefficient against doping and temperature", "of": {"carriers": "electrons"}, "method": {"name": "Boltzmann equation at a constant relaxation time, on r²SCAN's bands with spin–orbit coupling", "program": "The DFT code and BoltzTraP2 26.3.1", "known_error": "In our tests on six undoped semimetals at 300 K, it had the wrong sign in four, and missed the measured coefficients by 9 to 177 μV/K. In later tests with the DFT code on ScAs and WSi₂, whose bands overlap by over 1 eV, it had the right signs, and missed their small coefficients by up to 7 μV/K. Our only test on a doped crystal whose bands overlap by over 0.1 eV in r²SCAN was Cu₃SbSe₄, which is really a semiconductor, and there it missed measured coefficients by up to 340 μV/K."}, "notes": ["Each mass is that of one parabolic band with as many electrons and the same conductivity or Seebeck coefficient. Those are of the electrons alone, and count the undoped crystal's own among them.", "The values without an axis are for grains of all orientations side by side.", "While one sign of carrier conducts, the coefficient depends on how the relaxation time changes with energy, and not on its length. The second set of values has scattering in proportion to the density of states, which in doped crystals missed measurements by more, nearly always falling short, and sometimes had the wrong sign. Among undoped semimetals it had the measured sign in CoSi, NbP, NbAs, TaAs and ScAs, but on r²SCAN's bands not in Fe₂VAl.", "Doping only moves the Fermi level in the static crystal's bands, which is crude at 10²¹ per cm³. Phonon drag and polarons are left out, and whether the crystal can be so doped or so heated isn't calculated."], "caution": "Some of these results are doubtful; see the notes after them.", "structure": {"cell": {"a": 4.321, "c": 10.627}, "sites": [["Ca", "2a", 0, 0, 0], ["Ga", "4d", 0, 0.5, 0.25], ["Ga", "4e", 0, 0, 0.385]], "relaxed_in": "r²SCAN", "starting_structure": "a calculated one from the Materials Project"}, "values": {"seebeck_coefficient_microvolt_per_K": null}, "ground_state": {"method": "r²SCAN", "program": "dft", "energy_above_hull_meV_per_atom": 0, "magnetic_order": "none"}, "notes_on_the_results": {"notes": ["The interpolation misses further points by about 32 meV and puts a band edge 53 meV beyond every calculated level, which is more than our check allows. So the figures are only a guide, and aren't counted as this crystal's values.", "The undoped crystal's own electrons and holes change the coefficient by 10 μV/K or more up to 10²¹ per cm³ at 300 K, up to 10²¹ at 600 K and up to 10²¹ at 900 K, and the second set's often at heavier doping and lower temperature too. Those values, of which some even have their sign reversed, hang on the overlap, and on giving electrons and holes the same relaxation time. r²SCAN can close a real gap.", "The bands have an overlap of 1.29 eV, against an overlap of 0.96 eV without spin–orbit coupling. A narrow gap or an overlap can change much with the method, and these results with it.", "Within 0.3 eV of their bottom, the conduction bands have minima at a point near k = (0.1, 0.1, 0.02) (4 valleys) and at a point near k = (0.29, 0, 0.25) (8 valleys, 0.26 eV higher). Here k is in the reciprocal axes of the conventional cell. Valleys with a barrier of under 15 meV between them count as one.", "BoltzTraP2 interpolated the bands from 809 k-points that symmetry leaves distinct, and misses further points in and around the overlap by about 32 meV.", "If the real crystal has a gap, even HSE06 may leave it too narrow or closed, since the structure was relaxed without one, which can move the bonds that set it.", "The undoped values hang on the overlap, and the coefficient above all on the assumption that electrons and holes have the same relaxation time.", "The highest power factor is sought among the dopings of 10¹⁷ to 10²¹ per cm³ that give the coefficient the carriers' own sign, and leave the Fermi level within 0.5 eV of the overlap. At 600 and 900 K it is still rising at one of those limits. At 300 K there is no such doping. At 600 and 900 K its coefficient is under 100 μV/K in size, so the carriers' own conduction of heat would leave a poor thermoelectric."]}, "run_times": {"this_property": ["r²SCAN+SOC single point with band energies, 4 runs (5 atoms, 512 k-points): from 9 s (bands at 48 k-points) to 18 s (bands at 265 k-points) on 16 vCPUs (AMD EPYC), summing to 59 s.", "BoltzTraP2, band interpolation and Boltzmann transport (5 atoms, 7 bands, 809 irreducible k-points): 34 s on 4 vCPUs (AMD EPYC).", "BoltzTraP2, band interpolation and search for valleys (5 atoms, 7 bands, 809 irreducible k-points): 36 s on 4 vCPUs (Intel Xeon).", "Together these used 20 vCPU-minutes."]}}